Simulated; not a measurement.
{"formula": "Si2Se3S", "space_group": "Cm", "property": "electronic permittivity and Born charges", "method": {"name": "HSE06 perturbation theory, with the ions held, on the structure from r²SCAN+rVV10", "program": "dft", "known_error": "In our tests of HSE06 on 19 crystals without moments, the electronic permittivity was typically 2% from the measured one, and at worst 35% too low."}, "notes": ["The indices and the reflectance, at normal incidence, hold well below the gap and above the vibrations, and the polarisability is by Clausius and Mossotti's relation. A single permittivity is a mean over directions, and the single index and the reflectance follow from the mean electronic permittivity. The principal indices are listed lowest first, and the birefringence is their spread.", "Tensors have x along a and y in the plane of a and b, and a Born tensor is that of the atom at its site's listed position, with a row for each direction of the field. An element's sites are numbered in the structure's order.", "The structure's stability wasn't tested in HSE06.", "The remaining notes are on the crystal's structure and ground state.", "The gap in r²SCAN+rVV10 is typically 20 to 30% too narrow, by our tests."], "values": {"electronic_permittivity": 4.44, "refractive_index": 2.11, "principal_refractive_indices": [1.926, 2.021, 2.351], "birefringence": 0.425, "reflectance_below_the_gap": 0.127, "electronic_polarisability_Å3_per_formula_unit": 20.8, "electronic_permittivity_tensor": [[4.08, 0, 0.04], [0, 5.53, 0], [0.04, 0, 3.72]], "born_charges_e": [{"site": "Si", "mean": 2.32, "tensor": [[1.46, -0.04, -0.02], [-0.02, 4.2, -0.11], [0.01, -0.14, 1.31]]}, {"site": "Se1", "mean": -1.08, "tensor": [[-0.41, 0, -0.16], [0, -2.03, 0], [-0.09, 0, -0.8]]}, {"site": "Se2", "mean": -1.09, "tensor": [[-0.96, 0, 0.18], [0, -1.93, 0], [0.05, 0, -0.37]]}, {"site": "Se3", "mean": -1.09, "tensor": [[-0.99, 0, 0.25], [0, -1.97, 0], [0.17, 0, -0.32]]}, {"site": "S", "mean": -1.38, "tensor": [[-0.55, 0, -0.23], [0, -2.47, 0], [-0.14, 0, -1.12]]}]}, "structure": {"cell": {"a": 11.293, "b": 5.759, "c": 5.856, "beta": 121.02}, "sites": [["Si", "4b", 0, 0.2467, 0], ["Se", "2a", 0.1249, 0, 0.3472], ["Se", "2a", 0.3727, 0, 0.0863], ["Se", "2a", 0.6225, 0, 0.9012], ["S", "2a", 0.8865, 0, 0.6876]], "relaxed_in": "r²SCAN+rVV10", "starting_structure": "a calculated one from the Open Quantum Materials Database"}, "ground_state": {"method": "r²SCAN+rVV10", "program": "dft", "energy_above_hull_meV_per_atom": 17, "magnetic_order": "none"}, "run_times": {"this_property": ["HSE06 single point (6 atoms, 3×3×3 k-mesh): 18 s on 16 vCPUs (Intel Xeon).", "HSE06 DFPT permittivity and Born charges with their ground state (6 atoms, 3×3×3 k-mesh, 4×4×4 k-mesh for the field's response in a reduced basis, 8×8×8 k-mesh for the sum of the electric susceptibility, 2×2×2 k-mesh for the exact exchange in that response): 7.7 min on 32 vCPUs (AMD EPYC).", "Together these used 4.2 vCPU-hours."]}}